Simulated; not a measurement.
{"title": "The resistivity that dilute N adds to Al5W", "method": "Plane-wave PAW DFT in our DFT code, at 570 eV with a Fermi–Dirac smearing of 0.1 eV. In a small cell of 96 sites, r²SCAN relaxed each defect from one or more shaken starts with no symmetry, and the lowest end was searched for lower electronic and magnetic states in each functional but LAK, which is run without spin, and only where r²SCAN finds no moment. A moment that gains under 0.01 eV is dropped. That form, and up to two within 0.2 eV of it, were then relaxed with their symmetry held in a large cell of 216 sites at the crystal's own lattice, which chose between them. The resistivity is that of a lone defect in the infinite metal, to all orders in the large cell's self-consistent potential (on 3×3×3 k-points), and is averaged over its equivalent sites and orientations. One at.% is one defect for each 100 of the crystal's atoms. At the Al site 2b, a separate search in that small cell began with the guest in holes beside the empty site, or in the place of an unlike neighbour that had moved onto it. A few of its lowest new ends were further starts, and were ranked in the large cell too. One is taken if it's lower by about 0.02 eV or more. PBEsol, RPBE and LAK take the same structure, scaled to their own volume of the crystal. It's the cold, dilute limit, with no phonons, clusters or Kondo effect, and with no spin–orbit coupling unless that is named.", "our tests": "In our r²SCAN tests on about ten symmetric defects in six good metals, a denser mesh or a smearing of 0.04 eV changed the resistivity by at most 2%, and a cell of half the size by at most 4% (or 5% for one very weak scatterer). On 28 impurities' places, about twice as many fresh starts of the same kinds found nothing lower by more than about 0.01 eV, but other kinds of start often did. The functionals' spread is no bound on the error. Every guest between the sites also had a separate search, which began with it in a host atom's place. That found a lower form for about one in twelve, all in compounds, and their records give that form or tell of it. About half of all the guests between the sites also had a wider search in VASP, which led to a form lower than ours for about 4% of them, so some of the rest probably have one too. Where H, B, C, N, O, F, P, S, Cl or Ar stands for a host atom, it was also searched from farther off that site. That found a lower form or pair at about one site in five, as their records say. Other guests had that search only in a few roomy hosts. About 600 of the searched sites also had a wider search in VASP, which led to a still lower form or pair at about 4% of them, so some of the rest probably have one too.", "lab check": "This method passed its lab check on elemental metals. The main method differed from the measured residual resistivities of 67 solutes and vacancies, in 12 elemental metals, by 30% on average, where our limit for passing is 35%. The 6 vacancies were off by a factor of 1.6 on average (5 too high), and the 12 solutes in cobalt by a factor of 1.6 on average (11 too low). The worst was a magnetic solute, too low by a factor of 4.9 in r²SCAN, but within a quarter in three other functionals. The main method differed from 6 less certain values, among them Ru's only two, by a factor of 2.3 on average. We found no measurement for Rh, Ir or a compound.", "host": {"formula": "Al5W", "structure": "space group P6_322", "space group": "P6_322 (182)", "a, b and c in r²SCAN, Å": [4.869, 4.869, 8.835]}, "defects": [{"defect": "N between the sites", "the added resistivity in the dilute limit, in µΩ·cm per at.%, as a mean over directions": {"r²SCAN": 12.6, "PBEsol": 12.9, "RPBE": 12.9, "LAK": 13.0}, "the methods' range, as % of their mean": 3, "that resistivity along each axis, in r²SCAN": {"a": 12.2, "c": 13.2}, "that resistivity from the small cell, in r²SCAN": {"relaxed": 12.2, "relaxed, with spin–orbit coupling": 12.8}, "the relaxed defect, in r²SCAN": {"nearest atoms' distances from it, Å (and those of their sites in the perfect crystal)": ["3 Al at 1.84 (1.64)", "2 Al at 2.02 (2.21)"], "largest move of a host atom, Å": 0.2, "swelling of the crystal at a fixed number of sites, Å³, from the stress": 7.8}, "search": {"starts": 11, "of which ended in this form": 2, "next lowest ends, in r²SCAN": [{"eV higher, in the small cell": 1.08, "nearest atoms": {"Al": 4, "W": 1}, "shortest distance, Å": 1.83}, {"eV higher, in the small cell": 1.27, "nearest atoms": {"Al": 5, "W": 1}, "shortest distance, Å": 1.92}, {"eV higher, in the small cell": 1.95, "nearest atoms": {"Al": 3, "W": 1}, "shortest distance, Å": 1.79}]}, "doubts": ["Some of these results are doubtful; see the notes after them."], "notes_on_the_results": {"doubts": ["Defects add very much in this crystal, as they do in semimetals. The value is only the slope at vanishing concentration, with the pure, cold crystal's Fermi level. A whole at.% would shift and blur the bands, and may add far less, as it may at room temperature."]}}, {"defect": "N in a hole 2.4 Å from a vacancy on the Al site 2b", "the added resistivity in the dilute limit, in µΩ·cm per at.%, as a mean over directions": {"r²SCAN": 39.3, "PBEsol": 41.6, "RPBE": 42.0, "LAK": 37.8}, "the methods' range, as % of their mean": 10, "that resistivity along each axis, in r²SCAN": {"a": 35.8, "c": 46.3}, "that resistivity from the small cell, in r²SCAN": {"relaxed": 42.2, "with the host's atoms left on their sites": 53.2, "relaxed, with spin–orbit coupling": 45.1}, "the relaxed defect, in r²SCAN": {"nearest atoms' distances from it, Å (and those of their sites in the perfect crystal)": ["3 Al at 1.80 (1.66)", "1 Al at 1.87 (1.98)"], "largest move of a host atom, Å": 0.17, "distance from the site's middle, Å": 2.44, "swelling of the crystal at a fixed number of sites, Å³, from the stress": 7.6}, "search": {"starts": 7, "of which ended in this form": 1, "next lowest ends, in r²SCAN": [{"eV higher, in the large cell": 0.44, "nearest atoms": {"Al": 4, "W": 1}, "shortest distance, Å": 1.9}, {"eV higher, in the small cell": 1.61, "nearest atoms": {"Al": 3}, "shortest distance, Å": 1.83}, {"eV higher, in the small cell": 2.18, "nearest atoms": {"Al": 4, "W": 2}, "shortest distance, Å": 1.93}]}, "doubts": ["Some of these results are doubtful; see the notes after them."], "notes_on_the_results": {"doubts": ["Defects add very much in this crystal, as they do in semimetals. The value is only the slope at vanishing concentration, with the pure, cold crystal's Fermi level. A whole at.% would shift and blur the bands, and may add far less, as it may at room temperature.", "In r²SCAN it lies 0.3 eV above two separate defects, N between the sites and a vacancy on the Al site 2b, so it's probably only metastable against parting into those."]}}, {"defect": "N beside a vacancy on the Al site 2d", "the added resistivity in the dilute limit, in µΩ·cm per at.%, as a mean over directions": {"r²SCAN": 56.2, "PBEsol": 55.8, "RPBE": 57.0, "LAK": 55.6}, "the methods' range, as % of their mean": 2, "that resistivity along each axis, in r²SCAN": {"a": 51.3, "c": 66.1}, "that resistivity from the small cell, in r²SCAN": {"relaxed": 55.3, "with the host's atoms left on their sites": 48.7, "relaxed, with spin–orbit coupling": 57.3}, "the relaxed defect, in r²SCAN": {"nearest atoms' distances from it, Å (and those of their sites in the perfect crystal)": ["1 Al at 1.90 (1.94)", "1 Al at 1.91 (1.81)", "1 Al at 1.91 (1.89)", "1 Al at 1.95 (2.04)", "1 W at 2.14 (2.02)"], "largest move of a host atom, Å": 0.15, "distance from the site's middle, Å": 2.13, "swelling of the crystal at a fixed number of sites, Å³, from the stress": 2.0}, "search": {"starts": 6, "of which ended in this form": 3, "next lowest ends, in r²SCAN": [{"eV higher, in the small cell": 1.2, "nearest atoms": {"Al": 2, "W": 1}, "shortest distance, Å": 1.8}, {"eV higher, in the small cell": 2.92, "nearest atoms": {"Al": 2, "W": 2}, "shortest distance, Å": 1.81}, {"eV higher, in the small cell": 3.04, "nearest atoms": {"Al": 2, "W": 1}, "shortest distance, Å": 1.84}]}, "doubts": ["Some of these results are doubtful; see the notes after them."], "notes_on_the_results": {"doubts": ["Defects add very much in this crystal, as they do in semimetals. The value is only the slope at vanishing concentration, with the pure, cold crystal's Fermi level. A whole at.% would shift and blur the bands, and may add far less, as it may at room temperature.", "In r²SCAN it lies 0.6 eV above two separate defects, N between the sites and a vacancy on the Al site 2d, so it's probably only metastable against parting into those."]}}, {"defect": "N beside a vacancy on the Al site 6g", "the added resistivity in the dilute limit, in µΩ·cm per at.%, as a mean over directions": {"r²SCAN": 28.8, "PBEsol": 30.1, "RPBE": 30.0, "LAK": 27.8}, "the methods' range, as % of their mean": 8, "that resistivity along each axis, in r²SCAN": {"a": 28.0, "c": 30.5}, "that resistivity from the small cell, in r²SCAN": {"relaxed": 33.7, "with the host's atoms left on their sites": 63.8, "relaxed, with spin–orbit coupling": 35.7}, "the relaxed defect, in r²SCAN": {"nearest atoms' distances from it, Å (and those of their sites in the perfect crystal)": ["2 Al at 1.82 (1.64)", "2 Al at 1.88 (2.21)"], "largest move of a host atom, Å": 0.38, "distance from the site's middle, Å": 1.65, "swelling of the crystal at a fixed number of sites, Å³, from the stress": 2.9}, "search": {"starts": 10, "of which ended in this form": 1, "next lowest ends, in r²SCAN": [{"eV higher, in the large cell": 0.2, "nearest atoms": {"Al": 4, "W": 1}, "shortest distance, Å": 1.9}, {"eV higher, in the small cell": 0.31, "nearest atoms": {"Al": 4, "W": 1}, "shortest distance, Å": 1.91}, {"eV higher, in the small cell": 0.6, "nearest atoms": {"Al": 4, "W": 1}, "shortest distance, Å": 1.91}]}, "doubts": ["Some of these results are doubtful; see the notes after them."], "notes_on_the_results": {"doubts": ["Defects add very much in this crystal, as they do in semimetals. The value is only the slope at vanishing concentration, with the pure, cold crystal's Fermi level. A whole at.% would shift and blur the bands, and may add far less, as it may at room temperature.", "The small cell's value is 17% higher, so the large one's may not have converged.", "In r²SCAN it lies 0.4 eV above two separate defects, N between the sites and a vacancy on the Al site 6g, so it's probably only metastable against parting into those."]}}, {"defect": "N beside a vacancy on the W site", "the added resistivity in the dilute limit, in µΩ·cm per at.%, as a mean over directions": {"r²SCAN": 109.0, "PBEsol": 111.0, "RPBE": 114.0, "LAK": 109.0}, "the methods' range, as % of their mean": 5, "that resistivity along each axis, in r²SCAN": {"a": 93.6, "c": 140.0}, "that resistivity from the small cell, in r²SCAN": {"relaxed": 107.0, "with the host's atoms left on their sites": 103.0, "relaxed, with spin–orbit coupling": 110.0}, "the relaxed defect, in r²SCAN": {"nearest atoms' distances from it, Å (and those of their sites in the perfect crystal)": ["1 Al at 1.94 (1.96)", "1 Al at 1.95 (2.00)", "1 Al at 1.96 (1.91)", "1 Al at 1.99 (1.98)", "1 Al at 2.01 (2.04)"], "largest move of a host atom, Å": 0.12, "distance from the site's middle, Å": 1.9, "swelling of the crystal at a fixed number of sites, Å³, from the stress": 4.4}, "search": {"starts": 6, "of which ended in this form": 3, "next lowest ends, in r²SCAN": [{"eV higher, in the large cell": 0.04, "nearest atoms": {"Al": 4}, "shortest distance, Å": 1.84}, {"eV higher, in the small cell": 0.29, "nearest atoms": {"Al": 4}, "shortest distance, Å": 1.83}, {"eV higher, in the small cell": 0.32, "nearest atoms": {"Al": 4}, "shortest distance, Å": 1.81}]}, "doubts": ["Some of these results are doubtful; see the notes after them."], "notes_on_the_results": {"doubts": ["Defects add very much in this crystal, as they do in semimetals. The value is only the slope at vanishing concentration, with the pure, cold crystal's Fermi level. A whole at.% would shift and blur the bands, and may add far less, as it may at room temperature."]}}], "where it sits": {"about": "Each place's energy over the lowest one's, in eV, with any host atom that it replaces returned to the crystal. Vibrations are left out, and this doesn't say how much dissolves. The energies depend on the host's chemical potentials, and are given at the two outer bounds, where one of its own point defects costs nothing. A compound that forms a second phase first can stop an eV or more short of either. A functional is left out if those defects lack it, or if in it they would form by themselves. A place that is lowest at both bounds is lowest at any composition, and otherwise these don't settle it.", "at the bound that is rich in Al": {"between the sites": {"r²SCAN": 0.0, "PBEsol": 0.0, "RPBE": 0.0}, "in a hole 2.4 Å from a vacancy on the Al site 2b": {"r²SCAN": 2.28, "PBEsol": 2.3, "RPBE": 1.98}, "beside a vacancy on the Al site 2d": {"r²SCAN": 2.78, "PBEsol": 2.6, "RPBE": 2.48}, "beside a vacancy on the Al site 6g": {"r²SCAN": 2.16, "PBEsol": 2.1, "RPBE": 1.88}, "beside a vacancy on the W site": {"r²SCAN": 0.96, "PBEsol": 0.96, "RPBE": 0.88}}, "at the bound that is rich in W": {"between the sites": {"r²SCAN": 0.0, "PBEsol": 0.0, "RPBE": 0.0}, "in a hole 2.4 Å from a vacancy on the Al site 2b": {"r²SCAN": 1.75, "PBEsol": 1.81, "RPBE": 1.5}, "beside a vacancy on the Al site 2d": {"r²SCAN": 2.24, "PBEsol": 2.11, "RPBE": 2.0}, "beside a vacancy on the Al site 6g": {"r²SCAN": 1.63, "PBEsol": 1.61, "RPBE": 1.4}, "beside a vacancy on the W site": {"r²SCAN": 3.62, "PBEsol": 3.42, "RPBE": 3.28}}, "halfway between those": {"between the sites": {"r²SCAN": 0.0, "PBEsol": 0.0, "RPBE": 0.0}, "in a hole 2.4 Å from a vacancy on the Al site 2b": {"r²SCAN": 2.01, "PBEsol": 2.06, "RPBE": 1.74}, "beside a vacancy on the Al site 2d": {"r²SCAN": 2.51, "PBEsol": 2.35, "RPBE": 2.24}, "beside a vacancy on the Al site 6g": {"r²SCAN": 1.9, "PBEsol": 1.86, "RPBE": 1.64}, "beside a vacancy on the W site": {"r²SCAN": 2.29, "PBEsol": 2.19, "RPBE": 2.08}}}, "series": ["The resistivity of N between the sites in conductors for wiring (those whose own defects typically add over 60 µΩ·cm per at.%)", "The resistivity of foreign atoms between the sites of Al5W", "The resistivity of N in place of an atom in conductors for wiring (those whose own defects typically add over 60 µΩ·cm per at.%)", "The resistivity of foreign atoms on the Al site 2b of Al5W", "The resistivity of foreign atoms on the Al site 2d of Al5W", "The resistivity of foreign atoms on the Al site 6g of Al5W", "The resistivity of foreign atoms on the W site of Al5W"], "structures, in r²SCAN": {"crystal": {"primitive vectors, Å": [[4.869, 0.0, 0.0], [-2.4345, 4.2167, 0.0], [0.0, 0.0, 8.8346]], "atoms, Å": ["Al 0 0 6.6259", "Al 0 0 2.2086", "Al 0 2.8111 6.6259", "Al 2.4345 1.4056 2.2086", "Al 0.8212 1.4223 0", "Al -0.8212 1.4223 4.4173", "Al 1.6423 0 4.4173", "Al 3.2267 0 0", "Al -1.6133 2.7944 0", "Al 1.6133 2.7944 4.4173", "W 0 2.8111 2.2086", "W 2.4345 1.4056 6.6259"], "supercell, in primitive vectors": [[3, 0, 0], [0, 3, 0], [0, 0, 2]]}, "N between the sites": {"place in the crystal, Å": [0.0, 0.0, 0.0], "nearest atoms, from there": ["N 0 0 0", "Al 0.922 1.598 0", "Al 0.922 -1.598 0", "Al -1.845 0 0", "Al 0 0 2.021", "Al 0 0 -2.021", "Al 3.239 0 0", "Al -1.62 2.805 0", "Al -1.62 -2.805 0", "Al 2.432 1.395 2.208", "Al -0.008 2.804 -2.208", "Al 2.432 -1.395 -2.208", "Al -2.424 1.409 2.208", "Al -0.008 -2.804 2.208", "Al -2.424 -1.409 -2.208", "W 0.004 2.868 2.236", "W 2.481 1.438 -2.236", "W 2.481 -1.438 2.236", "W -2.486 1.43 -2.236", "W -2.486 -1.43 2.236", "W 0.004 -2.868 -2.236", "Al 0.789 4.272 0.012", "Al 3.305 -2.82 0.012", "Al 3.305 2.82 -0.012", "Al -4.095 1.453 -0.012", "Al 0.789 -4.272 -0.012", "Al -4.095 -1.453 0.012"]}, "N in a hole 2.4 Å from a vacancy on the Al site 2b": {"place of the site that lost its atom, Å": [0.0, 0.0, 6.626], "nearest atoms, from there": ["N 0 0 -2.437", "Al 0.806 1.374 2.119", "Al 0.787 -1.385 2.119", "Al -1.593 0.011 2.119", "Al 0.015 2.732 0.006", "Al 2.359 -1.379 0.006", "Al -2.374 -1.354 0.006", "Al -0.903 1.52 -2.104", "Al 1.768 0.022 -2.104", "Al -0.865 -1.542 -2.104", "W 2.568 1.485 0.03", "W -2.57 1.481 0.03", "W 0.003 -2.967 0.03", "Al 3.213 -0.002 2.198", "Al -1.604 2.783 2.198", "Al -1.608 -2.781 2.198", "Al 1.615 2.804 -2.192", "Al 1.621 -2.8 -2.192", "Al -3.235 -0.004 -2.192", "Al 0 0 -4.308", "Al 0 0 4.359", "Al 0.797 4.19 2.198", "Al 3.23 -2.785 2.198", "Al -4.027 -1.405 2.198", "Al -0.789 4.235 -2.21", "Al 4.062 -1.434 -2.21", "Al -3.273 -2.8 -2.21"]}, "N beside a vacancy on the Al site 2d": {"place in the crystal, Å": [0.0, 2.811, 6.626], "nearest atoms, from there": ["N -0.965 1.489 1.179", "Al 1.565 -0.004 -2.112", "Al -0.823 -1.335 -2.113", "Al -1.566 -0.046 2.12", "Al 0.725 1.38 2.141", "Al -0.006 -2.695 0.018", "Al 0.844 -1.385 2.177", "Al -0.775 1.409 -2.194", "Al -2.413 1.272 -0.049", "Al 2.4 1.381 0.004", "W 2.504 -1.434 0.012", "W 0.024 2.932 -0.052", "W -2.549 -1.494 -0.018", "Al 1.633 -2.794 -2.183", "Al -1.646 -2.806 2.193", "Al 3.251 -0.011 2.207", "Al 1.622 2.838 -2.208", "Al -3.268 -0.043 -2.218", "Al -1.633 2.93 2.234", "W -0.004 0.001 -4.392", "W 0.004 -0.014 4.4", "Al -3.221 2.82 -2.19", "Al -0.827 -4.203 -2.185", "Al 4.052 -1.383 -2.208", "Al -4.051 -1.385 2.215", "Al 0.823 -4.216 2.197", "Al 3.235 2.821 2.203"]}, "N beside a vacancy on the Al site 6g": {"place in the crystal, Å": [0.821, 1.422, 0.0], "nearest atoms, from there": ["N -0.827 -1.433 0", "Al -0.747 -1.269 1.873", "Al -0.725 -1.282 -1.873", "Al 1.55 0.023 2.171", "Al -0.755 1.354 -2.171", "Al 2.293 -1.371 -0.017", "Al -2.334 1.3 0.017", "Al -0.034 2.687 0.028", "Al 2.344 1.314 -0.028", "W -0.852 1.489 2.311", "W 1.716 0.006 -2.311", "Al 0.07 -3.022 0", "Al -2.652 -1.451 0", "Al 1.595 2.79 2.204", "Al 1.619 2.777 -2.204", "Al 1.605 -2.814 -2.213", "Al -3.239 -0.017 2.213", "W 1.654 -2.849 2.229", "W -3.294 0.008 -2.229", "Al 0.789 -1.408 4.37", "Al -1.614 -0.02 -4.37", "Al -1.64 -0.02 4.393", "Al 0.803 -1.43 -4.393", "Al 0.79 1.384 4.438", "Al 0.804 1.377 -4.438", "Al -3.237 2.775 -2.185", "Al 4.022 -1.415 2.185"]}, "N beside a vacancy on the W site": {"place in the crystal, Å": [0.0, 2.811, 2.209], "nearest atoms, from there": ["N 1.585 0.049 -1.043", "Al 0.697 1.382 -2.143", "Al 0.791 -1.321 -2.189", "Al -0.82 -1.345 2.182", "Al -0.748 1.391 2.187", "Al -1.649 -0.046 -2.232", "Al 1.598 -0.038 2.287", "Al 2.505 -1.353 0.033", "Al -2.457 1.438 0.008", "Al -2.464 -1.447 0", "Al 2.525 1.388 0.041", "Al -0.061 -2.897 0.028", "Al -0.061 2.905 0.024", "Al 1.615 -2.724 2.189", "Al 1.567 2.767 2.189", "Al -3.192 -0.021 2.191", "Al -1.599 2.777 -2.19", "Al -1.626 -2.757 -2.196", "Al 3.226 0.006 -2.195", "Al -0.013 -0.001 -4.367", "Al -0.013 0 4.402", "W 2.406 -4.141 -0.018", "Al 0.826 4.185 -2.231", "W 2.422 4.166 -0.007", "Al 3.239 -2.8 -2.234", "Al -3.228 -2.829 2.224"]}}, "run_times": ["r²SCAN relaxation of the perfect crystal in our DFT code (12 atoms): 27 s on 8 vCPUs (AMD EPYC).", "r²SCAN relaxations from several starts, without symmetry, in our DFT code, 6 runs (96 to 97 atoms): 344 to 2,834 s each on 16 vCPUs (AMD EPYC, Intel Xeon, Intel Xeon 6975P-C, Intel Xeon Platinum 8488C).", "r²SCAN search for lower electronic states in our DFT code, 5 runs (96 to 97 atoms): 407 to 1,502 s each on 16 vCPUs (AMD EPYC, AMD EPYC 9755, Intel Xeon 6975P-C).", "PBEsol stresses of the perfect crystal, for its volume, in our DFT code (12 atoms): 53 s on 8 vCPUs (AMD EPYC).", "PBEsol search for lower electronic states in our DFT code, 5 runs (96 to 97 atoms): 211 to 501 s each on 16 vCPUs (AMD EPYC 9755, Intel Xeon, Intel Xeon 6975P-C).", "RPBE stresses of the perfect crystal, for its volume, in our DFT code (12 atoms): 53 s on 8 vCPUs (AMD EPYC).", "RPBE search for lower electronic states in our DFT code, 5 runs (96 to 97 atoms): 162 to 551 s each on 16 vCPUs (AMD EPYC 9755, AMD EPYC 9R45, Intel Xeon 6975P-C).", "r²SCAN relaxation in our DFT code, 8 runs (216 to 217 atoms): 217 to 1,969 s each on 16 vCPUs (AMD EPYC, AMD EPYC 9755, Intel Xeon, Intel Xeon 6975P-C).", "r²SCAN residual resistivity in our DFT code, 13 runs (96 to 217 atoms): 129 to 946 s each on 16 vCPUs (AMD EPYC, AMD EPYC 9755, Intel Xeon, Intel Xeon 6975P-C, Intel Xeon Platinum 8124M, Intel Xeon Platinum 8259CL).", "PBEsol residual resistivity in our DFT code, 4 runs (216 to 217 atoms): 242 to 723 s each on 16 vCPUs (AMD EPYC, AMD EPYC 9755, Intel Xeon).", "RPBE residual resistivity in our DFT code, 5 runs (216 to 217 atoms): 240 to 716 s each on 16 vCPUs (AMD EPYC, AMD EPYC 9755, Intel Xeon, Intel Xeon 6975P-C).", "LAK stresses of the perfect crystal, for its volume, in our DFT code (12 atoms): 88 s on 8 vCPUs (Intel Xeon).", "LAK residual resistivity in our DFT code, 5 runs (216 to 217 atoms): 366 to 956 s each on 16 vCPUs (AMD EPYC, AMD EPYC 9755, Intel Xeon 6975P-C).", "r²SCAN+SOC residual resistivity in our DFT code, in which at least one calculation stopped for want of memory, 5 runs: 3 to 1,079 s each on 16 vCPUs (AMD EPYC, AMD EPYC 9755, Intel Xeon 6975P-C).", "r²SCAN+SOC residual resistivity in our DFT code, 5 runs (96 to 97 atoms): 45 to 79 s each on one H100.", "r²SCAN single point on the perfect supercell in our DFT code, 2 runs (96 to 216 atoms): 33 to 43 s each on 16 vCPUs (AMD EPYC).", "PBEsol single point on the perfect supercell in our DFT code (216 atoms): 43 s on 16 vCPUs (AMD EPYC).", "RPBE single point on the perfect supercell in our DFT code (216 atoms): 62 s on 16 vCPUs (AMD EPYC).", "r²SCAN stresses of the perfect crystal, for its volume, in our DFT code (12 atoms): 86 s on 8 vCPUs (Intel Xeon).", "r²SCAN residual resistivity in our DFT code, in which at least one calculation stopped for want of memory: 408 s on 16 vCPUs (AMD EPYC).", "r²SCAN residual resistivity in our DFT code (216 atoms): 40 s on one H100.", "PBEsol residual resistivity in our DFT code, in which at least one calculation stopped for want of memory: 775 s on 16 vCPUs (Intel Xeon).", "PBEsol residual resistivity in our DFT code (216 atoms): 276 s on 32 vCPUs (Intel Xeon)."]}